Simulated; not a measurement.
{"formula": "Sc8PtAg2", "space_group": "C2/m", "property": "magnetic moments under pressure", "method": {"name": "r²SCAN, from cells of slightly less and more volume with the shape and atoms relaxed, at 0 K", "program": "dft", "known_error": "In our tests of r²SCAN on three strongly magnetic metals, the net moment's fall with pressure was within 12% of the measured one in two of them, but three times too small in YFe₂, and in 29 crystals whose d ln m/d ln V was 1 or more, another meta-GGA found no magnetic order in half, and typically differed by a factor of two in the rest."}, "notes": ["The values leave out spin–orbit coupling.", "The remaining notes are on the crystal's structure and ground state.", "r²SCAN can give a metal moments that are too large, or that the real one lacks, and can choose the wrong order."], "values": {"log_moment_slope_with_log_volume": 0.05, "hydrostatic_bulk_modulus_GPa": 76.5}, "structure": {"cell": {"a": 16.157, "b": 4.86, "c": 6.433, "beta": 108.76}, "sites": [["Sc", "4i", 0.092, 0, 0.4409], ["Sc", "4i", 0.1633, 0, 0.9652], ["Sc", "4i", 0.3033, 0, 0.7004], ["Sc", "4i", 0.475, 0, 0.2192], ["Pt", "2a", 0, 0, 0], ["Ag", "4i", 0.3182, 0, 0.2941]], "relaxed_in": "r²SCAN", "starting_structure": "a calculated one from the Alexandria database"}, "ground_state": {"method": "r²SCAN", "program": "dft", "energy_above_hull_meV_per_atom": 29, "magnetic_order": "antiferromagnetic"}, "notes_on_the_results": {"notes": ["With 2% less and more volume (steps of 0.02 in ln V), and the shape and atoms relaxed, in the same magnetic order, the pressure changes by +1.59 and −1.47 GPa, which is a bulk modulus of 76.5 GPa. Each 1% of volume changes a by 0.38%, b by 0.34% and c by 0.24%, and the angles too.", "The integral of the spin density's size, which is 0.17 μB per atom, changes by −0.15% when squeezed and by +0.05% when stretched, so d ln m/d ln V is 0.05."]}, "run_times": {"this_property": ["r²SCAN relaxation in a fixed cell, 7 runs (22 atoms, 168 k-points, spin-polarised): from 2.2 min (2 steps) to 4.4 min (3 steps) on 16 vCPUs (Intel Xeon), summing to 23 min."]}}